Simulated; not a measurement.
{"formula": "BiSCl", "space_group": "Pnma", "property": "large polarons", "method": {"name": "r²SCAN+rVV10, by Fröhlich's model and Feynman's solution of it, from the band masses, the Born charges and the vibrations at Γ, with the response to a field in r²SCAN", "program": "dft", "known_error": "In our tests on six simple semiconductors and halides, the electrons' coupling lay within 20% of the value that follows from measurements in five (listed by Devreese, arXiv:cond-mat/0004497) and was half of it in CuCl (whose measured phonon we took from memory), and holes, edges of d or f bands and compounds of Pb, Bi or Po weren't tested."}, "notes": ["Spin–orbit coupling is left out. Where an edge is made of the levels of Bi, other than s levels, it can change that carrier's mass severalfold, and the other values change with the mass.", "Masses are in electron masses, at the polar phonons' energy from each band edge, and α is the Fröhlich coupling. The model leaves out short-range forces, which can trap a carrier whatever its α.", "Here k is in the reciprocal vectors of the cell that is given.", "The remaining notes are on the crystal's structure and ground state.", "Without spin–orbit coupling, the gap in r²SCAN+rVV10 of a compound of Pb, Bi or Po can be far wider than the real one, as it is in PbTe and Bi₂Te₃.", "With spin–orbit coupling a gap in r²SCAN+rVV10 is usually too narrow, so it needn't be nearer the real one than the gap without."], "values": {"electron_frohlich_coupling": 2.64, "electron_polaron_binding_meV": 63, "electron_polaron_mass_m_e": 1.4, "hole_frohlich_coupling": 2.46, "hole_polaron_binding_meV": 60, "hole_polaron_mass_m_e": 1.4, "mean_longitudinal_polar_phonon_meV": 24}, "structure": {"cell": {"a": 7.815, "b": 3.99, "c": 9.898}, "sites": [["Bi", "4c", 0.1394, 0.25, 0.1342], ["S", "4c", 0.3225, 0.25, 0.451], ["Cl", "4c", 0.0175, 0.25, 0.6909]], "relaxed_in": "r²SCAN+rVV10", "starting_structure": "a measured one from the Crystallography Open Database"}, "ground_state": {"method": "r²SCAN+rVV10", "program": "dft", "energy_above_hull_meV_per_atom": 0, "magnetic_order": "none"}, "notes_on_the_results": {"notes": ["ε∞ is 6.70 and ε₀ is 35.7, and 1/ε∞ − 1/ε₀, as a mean over directions, is 0.116. The longitudinal polar modes that screen most lie between 13 and 37 meV.", "Electrons, at Γ: the conductivity mass is 0.69, and α uses ⟨√m⟩² = 0.86. Summed over the polar modes, α is 2.64, and with a mean phonon of 23 meV the length √(ħ/2mω) is 13.8 Å. The polaron is bound by 63.1 meV, and its mass is 1.4. With the band's anisotropy, the coupling adds to the polaron's mass, to first order, as α = 3.44 would in a round band. By direction and band, the masses run from about 0.31 to 2.3 or more, so one mass stands for them only roughly.", "Holes, at a point near k = (0, 0.19, 0): the conductivity mass is 0.80, and α uses ⟨√m⟩² = 0.76. Summed over the polar modes, α is 2.46, and with a mean phonon of 24 meV the length √(ħ/2mω) is 14.6 Å. The polaron is bound by 59.9 meV, and its mass is 1.4. By direction and band, the masses run from about 0.43 to 1.4 or more, so one mass stands for them only roughly.", "Each band within 0.12 eV of an edge is calculated out to 0.4 Å⁻¹ from it, and interpolated smoothly between the calculated directions. The conductivity mass is from the carriers' mean squared speed in those bands, by Boltzmann's weights. Their kT is set to two fifths of the phonons' energy, so that a parabolic band's current would be carried at that energy.", "For the coupling and the range of masses, a band is taken as a parabola in each direction, which understates α and the polaron's mass where it flattens further out. Where it doesn't reach the phonons' energy, the parabola is fitted where it comes nearest to that, and is rough. In the coupling, a split-off band counts by its Boltzmann factor at 300 K, or is left out if it's over 0.04 eV away and flat in some direction. A polaron's mass is the conductivity mass times the factor that Feynman's whole solution gives for the ellipsoid that best fits its band."]}, "run_times": {"this_property": ["r²SCAN+rVV10 finite-difference Γ-point phonons with their ground state (12 atoms, 60 k-points): 45 s on 16 vCPUs (AMD EPYC).", "r²SCAN DFPT permittivity and Born charges with their ground state (12 atoms, 60 k-points, further k-points of its own for the field's response): 34 s on 16 vCPUs (AMD EPYC).", "r²SCAN+rVV10 single point with band energies, 2 runs (12 atoms, 36 k-points): 8 s (bands at 56 k-points) and 12 s (bands at 99 k-points) on 16 vCPUs (AMD EPYC).", "r²SCAN+rVV10 single point with band energies (12 atoms, 36 k-points, bands at 1 k-point): 4 s on 4 vCPUs (AMD EPYC).", "Together these used 27 vCPU-minutes."]}}